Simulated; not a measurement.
{"formula": "CaBi2InO6", "space_group": "R3", "property": "magnetic ground state among collinear orders", "method": {"name": "r²SCAN", "program": "dft", "known_error": "On insulators without a U in our tests, it told rightly whether a magnet has a net moment or is an antiferromagnet in 124 of 135, missed measured ordered moments by 0.4 μB on average, and gave an order to 9 of 22 that really have none. Its competing phases and elements may have used any of our builds. Put on one zero, their energies agreed within 0.13 meV per atom in nine of ten, but about one magnetic run in fifty ended in another state."}, "notes": ["The moments are spins alone, and a site's is that within a sphere whose radius is about 0.4 of its atom's shortest bond.", "A label such as Bi1 counts that element's sites, in the structure's order.", "The values with spin–orbit coupling rest on a further run, with no atom moved and the spins started along c. All the others leave it out.", "The gap of an oxide of Zn, Cd, In or tetravalent Sn in r²SCAN is often half the real one."], "caution": "Some of these results are doubtful; see the notes after them.", "values": {"magnetic_order": "ferromagnetic", "kind_of_order_is_decided_in_this_method": false, "net_moment_μB_per_formula_unit": 1.0, "magnetisation_T": 0.079, "site_moments_μB": {"Bi1": 0.11, "O1": 0.1, "O2": 0.17}, "with_spin_orbit": {"sizes_of_spin_moments_μB": {"O": 0.13}, "net_spin_moment_μB_per_formula_unit": 1.0}, "without_it_on_the_same_k_points": {"sizes_of_spin_moments_μB": {"O": 0.13}, "net_spin_moment_μB_per_formula_unit": 1.0}, "list_of_orders": [{"order": "parallel spins", "energy_meV_per_magnetic_atom": 0}, {"order": "spins opposed in 2/3 of the O2–O2 pairs at 2.84 Å and 1/3 at 5.08 Å (0.2 μB on only 1/3 of the O)", "energy_meV_per_magnetic_atom": 0.1}, {"order": "spins opposed in none of the O2–O2 pairs at 2.84 Å and all at 5.08 Å", "energy_meV_per_magnetic_atom": 0.2}, {"order": "spins opposed in 2/3 of the O2–O2 pairs at 2.84 Å and 2/3 at 5.08 Å", "energy_meV_per_magnetic_atom": 0.6}]}, "structure": {"cell": {"a": 5.817, "c": 15.148}, "sites": [["Ca", "3a", 0, 0, 0], ["Bi", "3a", 0, 0, 0.2146], ["Bi", "3a", 0, 0, 0.7208], ["In", "3a", 0, 0, 0.5069], ["O", "9b", 0.0344, 0.306, 0.1139], ["O", "9b", 0.0551, 0.674, 0.2757]], "relaxed_in": "r²SCAN", "starting_structure": "a calculated one from the Alexandria database"}, "ground_state": {"method": "r²SCAN", "program": "dft", "energy_above_hull_meV_per_atom": 76}, "notes_on_the_results": {"notes": ["By their coarse meshes of k-points, the list's energies can be several meV off.", "The magnetic order is undecided, since the lowest states are too close to rank with confidence. One of them has opposed spins and no net moment, and the values are for another.", "This is the lowest state found from ten collinear starts. The list's distances and energies, per magnetic atom, are from rougher runs with fewer k-points, on the structure relaxed from parallel spins. With the full k-points, and relaxed only where that promised a gain, the best other state lies 0.1 meV per magnetic atom higher. The gap depends on the order: in r²SCAN and on the same k-points, another state, with opposed spins and no net moment, has a gap that is 0.23 eV wider. The list leaves out the state without moments, which lies at +12.8. The atoms that count as magnetic here are half of the Bi and all of the O.", "By the formula's charges, its Bi has a partly filled s shell, so in the real crystal those ions may split into two valences, and have no moments. In our tests the lowest forms of BaBiO₃, SrBiO₃ and BiO₂ had two Bi sites and no moments."]}}